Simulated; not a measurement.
{"formula": "Ru2TaSi", "space_group": "I4/mmm", "property": "electric field gradients and quadrupole couplings", "method": {"name": "r²SCAN", "program": "dft", "known_error": "In our tests on 74 crystals, 83 quadrupole couplings of various elements lay typically 10% from the measured ones, and within 25% four times in five, though small ones can be far off."}, "notes": ["The gradients are for atoms at rest. Vzz is the tensor's principal value of largest size. A coupling is the size of eQVzz/h, for the isotope's tabulated quadrupole moment Q (Stone, IAEA, INDC(NDS)-0833, 2021).", "Spin–orbit coupling is left out, which can move the gradients at and beside Ta. In our tests it moved some heavy elements' by next to nothing, and Bi's in Bi₂Se₃ by over half."], "caution": "Some of these results are doubtful; see the notes after them.", "values": {"sites": {"Ru": {"Vzz_1e21_V_per_m2": 3.12, "asymmetry": 0.0, "Vzz_axis": "along c", "isotope": "101Ru", "quadrupole_coupling_size_MHz": 34.7, "highest_NQR_line_MHz": 10.4}, "Ta": {"Vzz_1e21_V_per_m2": -1.45, "asymmetry": 0.0, "isotope": "181Ta", "quadrupole_coupling_size_MHz": 111, "highest_NQR_line_MHz": 23.8}, "Si": {"Vzz_1e21_V_per_m2": 0.38, "asymmetry": 0.0}}}, "structure": {"cell": {"a": 4.126, "c": 6.664}, "sites": [["Ru", "4d", 0, 0.5, 0.25], ["Ta", "2a", 0, 0, 0], ["Si", "2b", 0, 0, 0.5]], "relaxed_in": "r²SCAN", "starting_structure": "a calculated one from the Open Quantum Materials Database"}, "ground_state": {"method": "r²SCAN", "program": "dft", "energy_above_hull_meV_per_atom": 42, "magnetic_order": "none"}, "notes_on_the_results": {"notes": ["By Löwdin's projections, Ru's d orbitals hold 7.47 electrons, and dxy + dx²−y² − (dxz + dyz)/2 − dz² is −0.10, with z along the axis of Vzz. These counts move charge from anions to cations, so they compare only between sites with like neighbours, and to about 0.03 electron. A positive imbalance makes Vzz more positive, but uneven p orbitals, which aren't counted, often outweigh it.", "At Ta and Si, a coarser mesh of k-points may change the gradient by up to a quarter, or by 0.04 × 10²¹ V/m² where it is small."]}, "run_times": {"this_property": ["r²SCAN single point with electric field gradients (4 atoms, 18,000 k-points): 14 s on 16 vCPUs (AMD EPYC).", "r²SCAN single point with electric field gradients (4 atoms, 20×20×20 k-mesh): 22 s on 4 vCPUs (AMD EPYC).", "r²SCAN single point (4 atoms, 3,888 k-points): 17 s on 4 vCPUs (AMD EPYC).", "Together these used 6.3 vCPU-minutes."]}}